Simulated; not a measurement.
{"formula": "Ba3Sn5", "space_group": "Cmcm", "property": "vacancy", "of": {"defect": "Ba vacancy", "site": ["Ba", "8e", 0.2946, 0, 0], "charge": 0}, "method": {"name": "r²SCAN supercell, relaxed in a fixed cell", "program": "dft", "known_error": "In 25 pure metals the vacancy's energy was 0.3 eV from the measured one on average and up to 1.1 eV off; no alloy or metallic compound was checked, and of magnetic compounds only two oxides, whose O vacancies were 0.3 and 0.9 eV too high."}, "notes": ["It is in a supercell of 48 atoms that repeats every 11.1 Å.", "Its cell was run without spin, so no moment was looked for.", "In the compound the chemical potential of Ba is at most its element's, and wherever it is lower, the vacancy costs less by as much.", "An element's sites are numbered in the order in which the structure lists them.", "The values leave out spin–orbit coupling."], "values": {"formation_energy_with_its_atom_put_in_its_element_eV": 2.87, "the_same_with_no_atom_moved_eV": 2.96, "element_as": "bcc Ba (space group Im-3m)", "change_of_net_moment_muB": null}, "structure": {"cell": {"a": 11.116, "b": 9.123, "c": 11.231}, "sites": [["Ba", "4c", 0, 0.1506, 0.25], ["Ba", "8e", 0.2946, 0, 0], ["Sn", "4c", 0, 0.5542, 0.25], ["Sn", "8f", 0, 0.194, 0.5618], ["Sn", "8g", 0.1906, 0.7876, 0.25]], "relaxed_in": "r²SCAN", "starting_structure": "a measured one from the Crystallography Open Database"}, "ground_state": {"method": "r²SCAN", "program": "dft", "energy_above_hull_meV_per_atom": 11, "magnetic_order": "none"}, "notes_on_the_results": {"notes": ["Of the sites that DFT relaxed, the cheapest is Ba2.", "Relaxing moves the nearest atoms: 10 Sn by between 0.08 Å inwards and 0.07 Å outwards.", "A learned potential (PET-OMat) gave DFT its first guesses, and found no other low minimum by pushing the atoms around this vacancy. Also relaxed: Ba1, 0.12 eV higher (its largest move is Ba's 0.08 Å)."]}, "run_times": {"this_property": ["The learned potential PET-OMat, relaxations of a supercell with a vacancy (47 atoms, 2 defect positions): 35 s on 16 vCPUs (AMD EPYC).", "r²SCAN relaxation in a fixed cell, 3 runs (15 k-points, 4 steps): from 42 s to 48 s (both of those: 47 atoms) on 16 vCPUs (AMD EPYC), summing to 2.3 min.", "r²SCAN single point, 5 runs: from 24 s (16 atoms, 360 k-points) to 2.7 min (47 atoms, 120 k-points) on 16 vCPUs, summing to 6.2 min.", "r²SCAN single point (16 atoms, 45 k-points): 16 s on 4 vCPUs (AMD EPYC).", "Together these used 2.4 vCPU-hours.", "Its runs, timed or not, include those on the perfect crystal, but not any shared ones behind its element's energy."]}}